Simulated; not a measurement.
{"formula": "Ca5FeO6", "space_group": "C2/m", "property": "orbital make-up of the electronic states", "method": {"name": "r²SCAN+U (U = 2.5 eV on Fe), with Löwdin's projections of the states", "program": "our DFT code", "known_error": "In our tests on eleven compounds of Cr to Ni, VASP's U, which acts on other orbitals than our DFT code's, gave the d states 1 to 9 points more of the valence edge, in one made the lowest empty state another band's, and moved the d states' centre up by up to 0.4 eV and the anion's p down by up to 0.6 in the five where those were compared, while another choice of orbitals often changes a share by 10 to 60% of itself."}, "notes": ["Our DFT code projects the states on free atoms' orbitals, made orthogonal by Löwdin's method, and our own script averages over energy, so counts and shares are approximate.", "A shell's centre is the mean energy of the middle 80% of its filled states, over all its element's atoms, and its marks are the means around their 10% and 90% points. Its count includes its share of the bonds, so a formally empty shell has one too.", "What a shell has below the lowest energy that is counted, as in the 2s bands of N, O and F, is left out, so its count can be short.", "Energies are from the valence-band top, and states are counted down to −12 eV. A shell may have gaps between its marks, so its centre is a mean and needn't be a level. Weight in a distant band can pull a mark far out, and the centre too.", "The U lowers the filled states of the shell that it acts on and raises the empty ones, so these figures depend on its size.", "The shares of the highest filled and the lowest empty state are means over any states that are degenerate with them. Those within 0.3 eV can differ, since a flatter band nearby can outweigh that state.", "The rest of the states lies in shells that aren't named, such as most elements' outer s, or in no orbital, as between the atoms. Most metals' empty p shells aren't projected on, so their neighbours' counts and shares take in part of that weight.", "The empty d shell of Ca is projected on for the shares, and not for the counts.", "The d shell of Ca is wide enough to take in part of the neighbours' states, so its weight in the filled states can be too high.", "The remaining notes are on the crystal's structure and ground state.", "In our tests on oxides, the gap in r²SCAN with a U missed measured ones by 0.5 eV on average, and was about as often too wide as too narrow.", "r²SCAN+U can choose the wrong magnetic order, or give one to a crystal that really has none."], "caution": "The crystal's structure or ground state is in some doubt; see the notes after the results.", "structure": {"cell": {"a": 5.752, "b": 10.073, "c": 5.743, "beta": 108.51}, "sites": [["Ca", "2a", 0, 0, 0], ["Ca", "4g", 0, 0.335, 0], ["Ca", "4h", 0, 0.1695, 0.5], ["Fe", "2d", 0, 0.5, 0.5], ["O", "4i", 0.2674, 0, 0.7313], ["O", "8j", 0.2484, 0.1646, 0.2476]], "relaxed_in": "r²SCAN+U (U = 2.5 eV on Fe)", "starting_structure": "a calculated one from the Alexandria database"}, "values": {"filled_shells": {"Fe 3d": {"electrons_per_atom": 6.2, "centre_eV": -3.38, "lower_mark_eV": -5.0, "upper_mark_eV": -0.3}, "O 2p": {"electrons_per_atom": 5.4, "centre_eV": -2.42, "lower_mark_eV": -3.6, "upper_mark_eV": -1.5}}, "shares_within_0.3_eV_of_the_valence_band_top_percent": {"Fe 3d": 83, "O 2p": 14, "Ca 3d": 2, "the rest": 1}, "shares_within_0.3_eV_of_the_conduction_band_bottom_percent": {"Fe 3d": 51, "Ca 3d": 44, "O 2p": 3, "the rest": 1}, "shares_of_the_highest_filled_state_percent": {"Fe 3d": 86, "O 2p": 13, "Ca 3d": 1, "the rest": 1}, "shares_of_the_lowest_empty_state_percent": {"Ca 3d": 57, "Fe 3d": 40, "O 2p": 2, "the rest": 1}}, "ground_state": {"method": "r²SCAN+U", "program": "our DFT code", "energy_above_hull_meV_per_atom": 34, "magnetic_order": "antiferromagnetic", "kind_of_order_is_decided_in_this_method": false}, "notes_on_the_results": {"notes": ["The remaining notes are on the crystal's structure and ground state.", "The lowest calculated mixture of competing phases rests on the fitted energy of Fe, with which that metal's compounds are usually off by 0.1 eV for each of its atoms, and seldom by over 0.3. Alloys and other metal-rich compounds of Fe are left out in r²SCAN+U, and one of them might lower the mixture.", "The magnetic order is undecided, since the lowest states are too close to rank with confidence.", "The gap depends on the order: in r²SCAN+U and on the same k-points, another state, with a net moment of 4.0 μB per formula unit, has a gap that is 0.25 eV narrower.", "The electrons with a U may settle in several states, and this is the lowest that a search found in this cell."]}, "run_times": {"this_property": ["Our DFT code, r²SCAN+U single point with density of states, 2 runs (24 atoms, 75 k-points, 605-point k-mesh for the density of states, spin-polarised): 83 to 94 s each on 16 vCPUs (AMD EPYC).", "Of these, the runs added for the analysis of the shells (methods run: r²SCAN+U) used 25 vCPU-minutes.", "Of these, the runs added for the analysis of the band edges (methods run: r²SCAN+U) used 22 vCPU-minutes.", "A calculation may also rest on runs that weren't added for it."]}}